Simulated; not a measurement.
{"formula": "Gd2Ru2Ir3B4", "space_group": "Fmmm", "property": "Mössbauer parameters", "of": {"nucleus": "155Gd"}, "method": {"name": "r²SCAN", "program": "dft", "known_error": "In our tests its isomer shifts missed 17 measured ones by 0.02 mm/s on average, of a range of 0.7."}, "notes": ["The parameters are for atoms at rest. Velocities are for the γ ray of 86.5 keV. The coupling is eQVzz, for the ground level's tabulated quadrupole moment Q of +1270 mb (Stone, IAEA, INDC(NDS)-0833, 2021).", "The isomer shift is against a source in SmPd₃, from the density at the nucleus by a straight line that is fitted to the measured shifts of 17 sites. Thirteen of those sites are in closely related silicides, and none is in an oxide. In our tests on three metals, Vzz was 0.4 to 1.6 times the measured one.", "Spin–orbit coupling is left out, which can move the gradients at and beside Gd and Ir. In our tests it moved some heavy elements' by next to nothing, and Bi's in Bi₂Se₃ by over half.", "The gradients are those of the magnetic state, whose order, uneven filling of the orbitals or slight distortion can give a site a gradient or an asymmetry that the structure's symmetry forbids.", "Where the asymmetry is near 1, the signs and Vzz's axis say little.", "The remaining notes are on the crystal's structure and ground state.", "r²SCAN can choose the wrong magnetic order in a metal."], "structure": {"cell": {"a": 5.474, "b": 9.687, "c": 11.487}, "sites": [["Gd", "8i", 0, 0, 0.3616], ["Ru", "8e", 0.25, 0.25, 0], ["Ir", "4a", 0, 0, 0], ["Ir", "8f", 0.25, 0.25, 0.25], ["B", "16m", 0, 0.1606, 0.1304]], "relaxed_in": "r²SCAN", "starting_structure": "a guess, made by putting other elements into another crystal's structure, and relaxing or resizing it with learned potentials"}, "values": {"sites": {"Gd": {"isomer_shift_mm_per_s": 0.41, "quadrupole_coupling_mm_per_s": -7.67, "Vzz_1e21_V_per_m2": -17.4, "asymmetry": 0.91, "Vzz_axis": "along b (towards a neighbouring B)"}}}, "ground_state": {"method": "r²SCAN", "program": "dft", "energy_above_hull_meV_per_atom": 0, "magnetic_order": "ferromagnetic"}, "notes_on_the_results": {"notes": ["No hyperfine field is given, since in our tests at Eu and Gd its contact part was 3 to 8 times the whole measured field."]}, "run_times": {"this_property": ["r²SCAN single point with electric field gradients, 2 runs (11 atoms, spin-polarised): 19 s (9×9×9 k-mesh) and 40 s (1,372 k-points) on 16 vCPUs (AMD EPYC)."]}}